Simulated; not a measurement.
{"formula": "Cu8Au2Ga", "space_group": "P-1", "property": "plasma frequency and Fermi velocity", "method": {"name": "r²SCAN", "program": "The DFT code and BoltzTraP2 26.3.1", "known_error": "In our tests on 28 metals, its plasma frequencies missed the measured ones by 13% in the median and were mostly too high, most of all in the magnets Fe and FeSn, at 1.7 and 2.6 times the measured."}, "notes": ["BoltzTraP2 interpolated the bands from 12530 irreducible k-points. The sums over the Fermi surface are at 300 K, without spin–orbit coupling. The plasma frequency is Drude's, unscreened. All electrons are taken to have one mean free path λ, which isn't calculated. Correlations that make electrons heavier are left out."], "values": {"plasma_frequency_eV": 7.49, "rms_fermi_velocity_1e5_m_per_s": 9.83, "resistivity_times_mean_free_path_1e-16_ohm_m2": 8.88, "lowest_plasma_frequency_eV": 7.09, "highest_plasma_frequency_eV": 7.8, "resistivity_times_mean_free_path_along_best_axis_1e-16_ohm_m2": 8.06, "resistivity_times_mean_free_path_along_worst_axis_1e-16_ohm_m2": 9.98}, "structure": {"cell": {"a": 4.563, "b": 4.556, "c": 6.969, "alpha": 90.09, "beta": 96.52, "gamma": 99.35}, "sites": [["Cu", "2i", 0.1019, 0.183, 0.3589], ["Cu", "2i", 0.2725, 0.5468, 0.0911], ["Cu", "2i", 0.3666, 0.7409, 0.4587], ["Cu", "2i", 0.4674, 0.91, 0.822], ["Au", "2i", 0.1855, 0.3656, 0.7216], ["Ga", "1a", 0, 0, 0]], "relaxed_in": "r²SCAN", "starting_structure": "a calculated one from the Alexandria database"}, "ground_state": {"method": "r²SCAN", "program": "dft", "energy_above_hull_meV_per_atom": 18, "magnetic_order": "none"}, "notes_on_the_results": {"notes": ["The plasma frequency is 7.80 eV at 22° from a, 7.56 at 31° from the normal to the ac plane and 7.09 at 10° from [111], with a root mean square of 7.49. On their own k-mesh, these sums have 0.29 states per eV and atom at the Fermi level.", "The resistivity times λ is 8.06 × 10⁻¹⁶ Ω m² at 20° from a, 8.79 at 24° from the normal to the ac plane and 9.98 at 16° from [111], with a harmonic mean of 8.88."]}, "run_times": {"this_property": ["r²SCAN single point with band energies, 33 runs (11 atoms, 336 k-points): from 22 s (bands at 272 k-points) to 54 s (bands at 783 k-points) on 16 vCPUs (AMD EPYC), summing to 18 min.", "BoltzTraP2, band interpolation and Boltzmann transport, 3 runs (11 atoms, 8 bands): from 17 s (771 irreducible k-points) to 33 s (2,042 irreducible k-points) on 4 vCPUs (AMD EPYC), summing to 68 s.", "BoltzTraP2, band interpolation and Boltzmann transport, 2 runs (11 atoms, 8 bands): 77 s (5,854 irreducible k-points) and 8.4 min (12,530 irreducible k-points) on 32 vCPUs (Intel Xeon).", "Together these used 10 vCPU-hours."]}}